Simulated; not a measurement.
{"formula": "La2MgPd4Zn3", "space_group": "P-4m2", "property": "optical response and colour of a metal", "method": {"name": "r²SCAN", "program": "dft", "known_error": "In our tests on 21 metals, its reflectance near 633 nm missed the measured one by 4 percentage points in the median, but by 19 to 28 in copper, TiN and AuAl₂, and in an earlier test by 38 in VN."}, "notes": ["The spectrum is that of independent particles, without local fields or spin–orbit coupling. The free electrons' damping isn't calculated, but taken as 0.1 eV. The transitions between bands are smeared by 0.1 eV, and their lifetimes, which would smooth peaks and dips, are left out.", "A reflectance is a flat surface's at normal incidence, and the colour is that of its mirror reflection in daylight. They and ε are means over polarisations. The film is free-standing and has that mean ε, and the sunlight is AM1.5G. The sphere is far smaller than the wavelength, and a value for a range is a mean over photon energy. The dip is the lowest clear local minimum from 390 to 750 nm, and its place is only rough.", "r²SCAN misplaces the f levels of La, so the transitions from or to them are unreliable.", "The lowest plasmon is taken as the first energy at which ε₁ rises through zero with an ε₂ under 2, or under 5 if that zero is sharp. The strongest peak of energy loss can lie far higher. Over 8 eV ε₁ often grazes zero, so the plasmon can be many eV wide, and another zero could have counted. Its energy hasn't been tested against measurement."], "structure": {"cell": {"a": 4.227, "c": 11.037}, "sites": [["La", "2g", 0, 0.5, 0.2613], ["Mg", "1a", 0, 0, 0], ["Pd", "1c", 0.5, 0.5, 0.5], ["Pd", "1d", 0, 0, 0.5], ["Pd", "2g", 0, 0.5, 0.8557], ["Zn", "1b", 0.5, 0.5, 0], ["Zn", "2g", 0, 0.5, 0.6254]], "relaxed_in": "r²SCAN", "starting_structure": "a calculated one from the Alexandria database"}, "values": {"unscreened_plasma_energy_of_free_electrons_eV": 4.39, "least_unscreened_plasma_energy_over_polarisations_eV": 4.31, "polarisation_of_plasmon_and_onset": "none, as they are those of the mean ε", "lowest_plasmon_eV": 10.51, "interband_onset_eV": null, "reflectance_percent": {"450 nm": 48, "550 nm": 54, "633 nm": 63, "650 nm": 65}, "permittivity_at_633_nm": {"ε1": -7.9, "ε2": 11}, "dip_in_reflectance": {"wavelength_nm": 400, "reflectance_percent": 42}, "interband_ε2": {"0.5 eV": 97, "0.75 eV": 68, "1 eV": 39, "1.25 eV": 22, "1.5 eV": 18, "2 eV": 11, "3 eV": 8.0, "5 eV": 4.4}, "plasmonic_quality_−ε1/ε2_at_633_nm": 0.71, "colour_CIELAB": {"L*": 79, "a*": 3, "b*": 7, "C*": 7}, "sunlight_absorbed_by_an_opaque_piece_percent": 35, "daylight_through_a_10_nm_film_percent": 36, "width_of_hyperbolic_range_eV": 0.0, "absorption_of_a_small_sphere_in_water_um2_per_um3": {"400 to 700 nm": 25, "700 to 1350 nm": 4.8}, "mean_interband_ε2_from_800_to_2500_nm": 45}, "ground_state": {"method": "r²SCAN", "program": "dft", "energy_above_hull_meV_per_atom": 42, "magnetic_order": "none"}, "notes_on_the_results": {"notes": ["The free electrons' plasma energy is 4.39 eV (4.4 across c and 4.3 along c). The mean ε₁ first rises through zero at 7.38 eV, but with an ε₂ of 2.5 that is too damped to count as a plasmon. With such a loss a zero counts only if its width is under a fifth of its energy, and this one's width is 3.01 eV. The lowest zero that is sharp, or has little loss, is the plasmon at 10.51 eV.", "The mean ε₂ of the transitions between bands is already over 1 at 0.3 eV, the lowest energy that is looked at, so no onset is given. A clear window, in which it stays under 1 just above the plasmon, is looked for only where the plasmon lies under 5 eV.", "At 633 nm, depending on the polarisation, it reflects 62% across c and 66% along c, a contrast of 4 points.", "The absorption of a small sphere of it in water has no strong, clear peak between 0.5 and 5 eV, but rises to 116 μm² per μm³ by 5 eV. The sphere's plasmon needs ε₁ near −3.5 and a small ε₂.", "From 2.80 eV to 3.63 eV, ε₁ is negative for one polarisation and positive for another, and that is the widest of several such stretches. But to count as hyperbolic it has to be larger in size than ε₂ in both, and no such range is 0.05 eV wide. Within that stretch it comes nearest at 3.40 eV, where ε is −3.3 + 8.7i across c and 4.4 + 11i along c."]}, "run_times": {"this_property": ["r²SCAN single point with independent-particle optics (10 atoms, 300 k-points, 75-point k-mesh for the optics, 174 bands, k·p interpolation between the k-points): 92 s on 4 vCPUs (AMD EPYC)."]}}